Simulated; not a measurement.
{"formula": "Ba3ScMo2O9", "space_group": "Cm", "property": "magnetic ground state among collinear orders", "method": {"name": "r²SCAN+U (U = 2.7 eV on Mo)", "program": "dft", "known_error": "On oxides and halides with a U in our tests, it told rightly whether a magnet has a net moment or is an antiferromagnet in 158 of 184, missed measured ordered moments by 0.3 μB on average, and gave an order to 10 of 11 that really have none. Its competing phases and elements may have used any of our builds. Put on one zero, their energies agreed within 0.13 meV per atom in nine of ten, but about one magnetic run in fifty ended in another state."}, "notes": ["The moments are spins alone, and a site's is that within a sphere whose radius is about 0.4 of its atom's shortest bond. That holds only a third to three quarters of a 4d or 5d ion's spin.", "A label such as Mo1 counts that element's sites, in the structure's order.", "The gap in r²SCAN+U may be too narrow, but a U on Mo or W can also open a gap in a crystal that is really a metal.", "With a U, an order of the d orbitals can distort a crystal far more than it really does."], "caution": "Some of these results are doubtful; see the notes after them.", "structure": {"cell": {"a": 10.034, "b": 5.789, "c": 7.092, "beta": 90.03}, "sites": [["Ba", "2a", 0, 0, 0], ["Ba", "2a", 0.3306, 0, 0.6601], ["Ba", "2a", 0.6644, 0, 0.3325], ["Sc", "2a", 0.0009, 0, 0.4943], ["Mo", "2a", 0.3314, 0, 0.1648], ["Mo", "2a", 0.6648, 0, 0.8311], ["O", "2a", 0.1649, 0, 0.3297], ["O", "2a", 0.51, 0, 0.9935], ["O", "2a", 0.8202, 0, 0.676], ["O", "4b", 0.0809, 0.2576, 0.6723], ["O", "4b", 0.2501, 0.2488, 0.9956], ["O", "4b", 0.4104, 0.2441, 0.3261]], "relaxed_in": "r²SCAN+U (U = 2.7 eV on Mo)", "starting_structure": "a calculated one from the Alexandria database"}, "values": {"magnetic_order": "antiferromagnetic", "kind_of_order_is_decided_in_this_method": true, "net_moment_μB_per_formula_unit": 0.0, "site_moments_μB": {"Mo1": [1.02, -1.02], "Mo2": [0.53, -0.53], "O1": [0.03, -0.03]}, "list_of_orders": [{"order": "the ground state's order (spins opposed in 1/3 of the Mo1–Mo2 pairs at 4.10 Å and 1/3 at 5.79 Å)", "energy_meV_per_magnetic_atom": -8.7}, {"order": "spins opposed in 1/3 of the Mo1–Mo2 pairs at 4.10 Å and 2/3 at 5.79 Å", "energy_meV_per_magnetic_atom": -6.6}, {"order": "parallel spins", "energy_meV_per_magnetic_atom": 0}, {"order": "spins opposed in none of the Mo1–Mo2 pairs at 4.10 Å and all at 5.79 Å", "energy_meV_per_magnetic_atom": 2.3}, {"order": "spins opposed in all of the Mo1–Mo2 pairs at 4.10 Å and none at 5.79 Å", "energy_meV_per_magnetic_atom": 44}]}, "ground_state": {"method": "r²SCAN+U", "program": "dft", "energy_above_hull_meV_per_atom": 0}, "notes_on_the_results": {"notes": ["By their coarse meshes of k-points, the list's energies can be several meV off.", "The crystal's relaxation began in space group P-3m1 with 15 atoms in the primitive cell, and didn't keep that symmetry.", "Spins are opposed in 1/3 of the Mo1–Mo2 pairs at 4.10 Å and in 1/3 at 5.79 Å. The spins form (100) layers 1.7 to 3.3 Å apart, two up and two down. The pairs that O bridges at over 140° are Mo–O–Mo at 4.10 Å (178 to 179°), 1/3 opposed.", "This is the lowest state found from 13 collinear starts. The list's distances and energies, per Mo, are from rougher runs with fewer k-points, on the structure relaxed from parallel spins. With the two compared states relaxed and with the full k-points, this state lies 9.1 meV per Mo below parallel spins. The list leaves out further states, from +8.0 up.", "The electrons with a U may settle in several states, and this is the lowest that a search found in this cell. The orbitals with a U have less symmetry than the starting structure, and the atoms were free to follow. A run that starts from free atoms' orbitals, with high parallel spins, ends instead in a metal. That lies 9 meV per atom above the lowest state that a search of the orbitals finds, with both on a starting guess that a learned potential had relaxed and DFT hadn't."]}}